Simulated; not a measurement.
{"formula": "V4O7", "space_group": "P-1", "property": "relaxed structure and ground state", "method": {"name": "r²SCAN+D3", "program": "dft", "in_general": "The crystal is relaxed with density functional theory in a plane-wave PAW code, using r²SCAN+D3, with spin. That is r²SCAN, a meta-GGA functional, with the D3(BJ) correction for dispersion forces. DFT starts from a learned potential's guess (PET-MAD or PET-OMat) where that lies near the starting structure, and from the starting structure too where the guess goes far. A few collinear magnetic orders are tried wherever a moment survives, and the relaxation keeps the starting symmetry unless such an order lowers it. All this is at 0 K, for perfectly ordered crystals, without zero-point energy, spin–orbit coupling or a Hubbard U. D3 adds an attraction between pairs of atoms, whose strength goes by their elements and their numbers of neighbours. It is used with Becke–Johnson damping and without its three-body term. D4 has one, but its pair terms differ too, since they depend on charges and have other fitted numbers. In the binding between layers, chains or molecules, that difference outweighed the triples in about half of 38 crystals that we compared. For some elements the pairs' strength can change abruptly with the number of neighbours, which put steps of up to 75 meV per atom in the energies of their measured crystals as we scaled the cells. Such steps turned up with Cr, Mn, Fe, Co, Ni, Ge, Mo, Tc, Ru, Pd, In, Sn, W, Re, Tl and Pb, though seldom with some of them.", "caveats": ["The ground state's runs didn't search the filling of the open d or f shell, so a state of lower energy, perhaps with a gap, may have been missed."]}, "structure": {"cell": {"a": 5.525, "b": 6.746, "c": 6.95, "alpha": 64.44, "beta": 70.33, "gamma": 75.21}, "sites": [["V", "2i", 0.1914, 0.0974, 0.2556], ["V", "2i", 0.185, 0.0931, 0.7589], ["V", "2i", 0.2816, 0.6262, 0.5866], ["V", "2i", 0.2857, 0.6233, 0.0849], ["O", "2i", 0.0253, 0.1726, 0.0201], ["O", "2i", 0.0832, 0.3873, 0.2582], ["O", "2i", 0.1739, 0.7761, 0.2975], ["O", "2i", 0.2048, 0.9457, 0.5648], ["O", "2i", 0.3535, 0.3321, 0.5912], ["O", "2i", 0.4011, 0.5321, 0.8388], ["O", "2i", 0.4739, 0.8954, 0.863]], "relaxed_in": "r²SCAN+D3", "starting_structure": "a measured one from the Crystallography Open Database", "before_relaxation": {"space_group": "P-1", "cell": {"a": 5.514, "b": 6.797, "c": 7.004, "alpha": 63.97, "beta": 70.7, "gamma": 75.46}, "sites": [["V", "2i", 0.1816, 0.0997, 0.2593], ["V", "2i", 0.1856, 0.104, 0.7573], ["V", "2i", 0.2655, 0.6385, 0.5852], ["V", "2i", 0.296, 0.6242, 0.0789], ["O", "2i", 0.0247, 0.1714, 0.0194], ["O", "2i", 0.092, 0.4056, 0.254], ["O", "2i", 0.1695, 0.7746, 0.2974], ["O", "2i", 0.2045, 0.95, 0.5675], ["O", "2i", 0.3571, 0.328, 0.5918], ["O", "2i", 0.3945, 0.5276, 0.8405], ["O", "2i", 0.4582, 0.8896, 0.8714]]}}, "values": {"volume_Å3_per_atom": 9.92, "density_g_per_cm3": 4.81, "formation_energy_eV_per_atom": -2.676, "band_gap_eV": 0.0, "magnetic_order": "ferromagnetic", "net_spin_moment_μB_per_formula_unit": 6.0, "largest_atomic_spin_moment_μB": 1.28}, "measured": ["Measured at an unlisted temperature: a = 5.514 Å, b = 6.797 Å, c = 7.004 Å, α = 63.97°, β = 70.70° and γ = 75.46° (Marezio et al., Journal of Solid State Chemistry 6, 419, 1973; COD 1528718). The relaxed volume is 1.2% smaller. In the measured cell, the relaxed fractional coordinates put every atom within 0.14 Å of its measured place."], "notes_on_the_results": {"notes": ["Relaxed V₄O₇: space group P-1, 22 atoms in the primitive cell, 9.92 Å³ per atom, 4.81 g/cm³", "Neighbours: V1, V2, V3 and V4 have 6 O at 1.76 to 2.15 Å [VO₆ octahedron, uneven bonds, angles 76 to 108°]. O1 and O4 have 4 V at 1.96 to 2.15 Å. O2, O5, O6 and O7 have 3 V at 1.76 to 2.07 Å. O3 has 4 V at 2.00 to 2.08 Å. The shortest V–V distance is 2.75 Å.", "Formation energy: −2.676 eV per atom, from bcc V (space group Im-3m) and O₂ molecules.", "Magnetism: ferromagnetic, with a net moment of 6.00 μB per formula unit (μ₀M = 0.641 T). The moments within atomic spheres, whose radii are about 0.4 of each atom's shortest bond and so grow with it, are V1 1.00, V2 1.18, V3 1.28, V4 1.25, O2 −0.08, O5 −0.09, O6 −0.10, O7 −0.09 μB.", "This is the lowest state found from 46 collinear starts. On the structure relaxed from parallel spins, rougher runs with fewer k-points give the states these energies in meV per V, by the share of pairs that are opposed: parallel, 0; none of V4–V4 at 2.75 Å, all of V1–V2 at 2.76 Å, none of V3–V3 at 2.81 Å, all of V1–V3 at 2.98 Å, none of V1–V2 at 3.34 Å, none of V2–V3 at 3.39 Å and none of V3–V4 at 3.47 Å, +22; none of V4–V4 at 2.75 Å, none of V1–V2 at 2.76 Å, all of V3–V3 at 2.81 Å, none of V1–V3 at 2.98 Å, none of V1–V2 at 3.34 Å, none of V2–V3 at 3.39 Å and 1/3 of V3–V4 at 3.47 Å, +34; all of V4–V4 at 2.75 Å, none of V1–V2 at 2.76 Å, none of V3–V3 at 2.81 Å, none of V1–V3 at 2.98 Å, none of V1–V2 at 3.34 Å, none of V2–V3 at 3.39 Å and 1/3 of V3–V4 at 3.47 Å, +50. With each relaxed and with the full k-points, the best other state lies 17.0 meV per V higher. The list leaves out further states, from +35 up.", "Band gap (r²SCAN+D3): none, so it is a metal. The density of states at the Fermi level, averaged over about 0.1 eV, is 0.34 per eV per atom. Its spin polarisation is 100%, in favour of the majority spin. It is a half-metal: the minority spin has a gap of 3.61 eV, with the Fermi level 2.81 eV above the gap's lower edge."]}, "run_times": {"this_calculation": ["The learned potential PET-OMat, first guess at the structure, which DFT may not use (22 atoms): 8 s on 4 vCPUs (Intel Xeon).", "r²SCAN+D3 single point, 56 runs: from 8 s (22 atoms, 100 k-points, light settings) to 5.1 min (44 atoms, 256 k-points, spin-polarised) on 16 vCPUs, summing to 47 min.", "r²SCAN+D3 relaxation, 10 runs (spin-polarised): from 3.3 min (44 atoms, 100 k-points, 2 steps) to 22 min (44 atoms, 105 k-points, 13 steps) on 16 vCPUs, summing to 2.2 h.", "r²SCAN+D3 single point with band energies, 3 runs (22 atoms, 512 k-points, spin-polarised): from 1.9 min (bands at 53 k-points) to 3.7 min (bands at 268 k-points) on 16 vCPUs, summing to 8.0 min.", "s-dftd3, D3 dispersion energies at several volumes (22 atoms): 1 s on 4 vCPUs (AMD EPYC).", "Together these used 50 vCPU-hours."]}}